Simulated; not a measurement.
{"formula": "Ca2Nb2O7", "space_group": "Fd-3m", "property": "core-level shift in X-ray photoemission", "of": {"line": "Nb 3d", "reference": "niobium, in space group 229"}, "method": {"name": "r²SCAN without spin–orbit coupling, with a core electron taken out of one atom in a supercell of 88 atoms, and the valence electrons relaxed (ΔSCF). Our own script subtracts the reference crystal's result", "program": "VASP 6.6.1, with our DFT code and pydefect 0.10.1 for a charged supercell's images", "known_error": "In our tests on 16 lines of oxides with a gap, 11 shifts were 0.4 to 1.5 eV above the measured ones, by 1.1 on average, and the others, which were Ti's and those of the narrow-gap Bi₂O₂Se, were up to 0.8 below them."}, "notes": ["The hole leaves the supercell charged. The screening part includes a correction of +0.38 eV for its periodic images, with the electrons' permittivity of 5.1 that our DFT code gives in r²SCAN.", "Counted from the valence band's top, as the known error's measurements of such crystals are too, a shift tells as much of that top as of the atom's charge. Counted from the Fermi level, as most spectra are, the line would lie higher by up to that top's real distance from the conduction band. The top is r²SCAN's, whose error differs between kinds of state, so a small shift between two crystals with unlike tops may be the functional's.", "A positive shift is a higher binding energy than the reference's. The initial-state part is from the level's depth in the ground state, and the screening part is positive where the hole is screened less well than in the reference. Satellites, vibrations and surfaces are left out.", "The level's depth is from the crystal's own cell, and the screening part from two runs of the supercell with the same settings, with the hole and without. There the hole's atom is a species of its own, and the others may have softer PAW files.", "The reference was calculated at its measured structure.", "The remaining notes are on the crystal's structure and ground state.", "A real form can lie above another if it is made at high pressure or temperature. DFT can also misrank two forms, as r²SCAN puts rutile above anatase, and hcp Co above bcc.", "The gap in r²SCAN is typically 20 to 30% too narrow, by our tests."], "structure": {"origin_choice": 2, "cell": {"a": 10.435}, "sites": [["Ca", "16c", 0, 0, 0], ["Nb", "16d", 0.5, 0.5, 0.5], ["O", "8a", 0.125, 0.125, 0.125], ["O", "48f", 0.4325, 0.125, 0.125]], "relaxed_in": "r²SCAN", "starting_structure": "a calculated one from the Materials Project"}, "values": {"binding_energy_from_the_valence_band_top_eV": 206.04, "binding_energy_shift_eV": 3.74, "initial_state_part_eV": 2.11, "screening_part_eV": 1.63, "counted_from": "the valence band's top", "reference_counted_from": "the Fermi level"}, "ground_state": {"method": "r²SCAN", "program": "our DFT code", "energy_above_hull_meV_per_atom": 40, "magnetic_order": "none"}, "notes_on_the_results": {"notes": ["The remaining notes are on the crystal's structure and ground state.", "The crystal lies 40 meV per atom above another structure of this formula, in space group Pna2_1."]}, "run_times": {"this_property": ["Our DFT code, r²SCAN DFPT permittivity and Born charges with their ground state (22 atoms, 4×4×4 k-mesh, 4×4×4 k-mesh for the density and further k-points of its own for the field's response): 6 s on 16 vCPUs (AMD EPYC).", "pydefect, image-charge correction: 1 s on 4 vCPUs (AMD EPYC).", "Its runs, timed or not, include those on its reference."]}}